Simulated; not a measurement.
{"formula": "Fe4GaAl5", "space_group": "Pmmm", "property": "shifts of the vibrations at Γ with pressure", "method": {"name": "harmonic modes at Γ, from force constants by displacements in r²SCAN, in cells with 2% less and more volume, with the shape and atoms relaxed, in the same magnetic order", "program": "The DFT code, with our own scripts for the modes and their slopes", "known_error": "In our only test on a metal, Sb, the slope was nearly twice the measured one, while in 14 insulators without moments, half of 62 measured slopes, all under 10 cm⁻¹ per GPa, were met within 0.4."}, "notes": ["A Grüneisen parameter is −d ln ν/d ln V, and a slope is that times the frequency over the bulk modulus, both at zero pressure and 0 K.", "In our tests, two codes' Grüneisen parameters differed by up to 0.15 for lines above 170 cm⁻¹, and mostly by up to 0.4 for those from 90 to 150, and none under 90 was compared. For a line near 90 cm⁻¹ that pressure softens fast, they were −5.9 and −4.4.", "In our tests on 20 non-magnetic metals in r²SCAN, 1.5 times the k-points along each axis changed the highest line's Grüneisen parameter by 3% or less in 18, and by 10 and 14% in the other two.", "The k-points can move a metal's low modes far: in our tests a denser mesh raised one by half in one metal, and made a large imaginary one real in another.", "Wavevectors q are in the reciprocal axes of the conventional cell.", "The remaining notes are on the crystal's structure and ground state.", "r²SCAN puts the magnetic metals Cr, Fe and Co too low in energy beside many of their compounds, so one that has been made can seem unstable, most of all where that element is among its competing phases.", "r²SCAN can give a metal moments that are too large, or that the real one lacks, and can choose the wrong order."], "caution": "Some of these results are doubtful; see the notes after them.", "values": {"highest_mode_slope_cm-1_per_GPa": 5.6, "highest_mode_gruneisen_parameter": 1.52, "least_gruneisen_parameter_of_modes_from_50_cm-1": 0.93, "modes": [{"frequency_cm-1": 89, "symmetry": "B3u", "allowed_in": "infrared", "gruneisen_parameter": 1.9, "slope_cm-1_per_GPa": 1.5, "kinetic_energy_and_motion": "Fe 44%, Ga 34%, Al 22%"}, {"frequency_cm-1": 99, "symmetry": "B2u", "allowed_in": "infrared", "gruneisen_parameter": 1.4, "slope_cm-1_per_GPa": 1.3, "kinetic_energy_and_motion": "Ga 40%, Fe 38%, Al 22%"}, {"frequency_cm-1": 108, "symmetry": "B2g", "allowed_in": "Raman", "gruneisen_parameter": 1.4, "slope_cm-1_per_GPa": 1.4, "kinetic_energy_and_motion": "Fe 64%, Al 36%"}, {"frequency_cm-1": 113, "symmetry": "B3g", "allowed_in": "Raman", "gruneisen_parameter": 1.2, "slope_cm-1_per_GPa": 1.3, "kinetic_energy_and_motion": "Fe 65%, Al 35%"}, {"frequency_cm-1": 141, "symmetry": "Ag", "allowed_in": "Raman", "gruneisen_parameter": 1.4, "slope_cm-1_per_GPa": 1.8, "kinetic_energy_and_motion": "Fe 74%, Al 26%"}, {"frequency_cm-1": 142, "symmetry": "B1u", "allowed_in": "infrared", "gruneisen_parameter": 1.6, "slope_cm-1_per_GPa": 2.0, "kinetic_energy_and_motion": "Ga 52%, Fe 38%"}, {"frequency_cm-1": 156, "symmetry": "B3u", "allowed_in": "infrared", "gruneisen_parameter": 1.9, "slope_cm-1_per_GPa": 2.7, "kinetic_energy_and_motion": "Fe 44%, Ga 44%"}, {"frequency_cm-1": 169, "symmetry": "B2u", "allowed_in": "infrared", "gruneisen_parameter": 1.5, "slope_cm-1_per_GPa": 2.4, "kinetic_energy_and_motion": "Fe 50%, Ga 38%"}, {"frequency_cm-1": 186, "symmetry": "B2g", "allowed_in": "Raman", "gruneisen_parameter": 1.69, "slope_cm-1_per_GPa": 2.9, "kinetic_energy_and_motion": "Fe 76%, Al 24%"}, {"frequency_cm-1": 193, "symmetry": "B1u", "allowed_in": "infrared", "gruneisen_parameter": 1.57, "slope_cm-1_per_GPa": 2.8, "kinetic_energy_and_motion": "Fe 76%, Ga 23%"}, {"frequency_cm-1": 198, "symmetry": "B3g", "allowed_in": "Raman", "gruneisen_parameter": 1.32, "slope_cm-1_per_GPa": 2.4, "kinetic_energy_and_motion": "Fe 76%, Al 24%"}, {"frequency_cm-1": 231, "symmetry": "Ag", "allowed_in": "Raman", "gruneisen_parameter": 0.93, "slope_cm-1_per_GPa": 2.0, "kinetic_energy_and_motion": "Fe 98%"}, {"frequency_cm-1": 248, "symmetry": "B3u", "allowed_in": "infrared", "gruneisen_parameter": 1.92, "slope_cm-1_per_GPa": 4.4, "kinetic_energy_and_motion": "Al 92%"}, {"frequency_cm-1": 265, "symmetry": "B2u", "allowed_in": "infrared", "gruneisen_parameter": 1.61, "slope_cm-1_per_GPa": 3.9, "kinetic_energy_and_motion": "Al 93%"}, {"frequency_cm-1": 267, "symmetry": "B2g", "allowed_in": "Raman", "gruneisen_parameter": 1.84, "slope_cm-1_per_GPa": 4.5, "kinetic_energy_and_motion": "Al 70%, Fe 30%"}, {"frequency_cm-1": 285, "symmetry": "B3g", "allowed_in": "Raman", "gruneisen_parameter": 1.55, "slope_cm-1_per_GPa": 4.0, "kinetic_energy_and_motion": "Al 71%, Fe 29%"}, {"frequency_cm-1": 299, "symmetry": "B1u", "allowed_in": "infrared", "gruneisen_parameter": 1.66, "slope_cm-1_per_GPa": 4.6, "kinetic_energy_and_motion": "Al 68%, Fe 27%"}, {"frequency_cm-1": 303, "symmetry": "B2g", "allowed_in": "Raman", "gruneisen_parameter": 1.79, "slope_cm-1_per_GPa": 5.0, "kinetic_energy_and_motion": "Al 70%, Fe 30%"}, {"frequency_cm-1": 305, "symmetry": "B3u", "allowed_in": "infrared", "gruneisen_parameter": 1.79, "slope_cm-1_per_GPa": 5.0, "kinetic_energy_and_motion": "Al 69%, Fe 28%"}, {"frequency_cm-1": 316, "symmetry": "Ag", "allowed_in": "Raman", "gruneisen_parameter": 1.66, "slope_cm-1_per_GPa": 4.8, "kinetic_energy_and_motion": "Al 74%, Fe 26%"}, {"frequency_cm-1": 325, "symmetry": "B3g", "allowed_in": "Raman", "gruneisen_parameter": 1.34, "slope_cm-1_per_GPa": 4.0, "kinetic_energy_and_motion": "Al 70%, Fe 30%"}, {"frequency_cm-1": 325, "symmetry": "B2u", "allowed_in": "infrared", "gruneisen_parameter": 1.37, "slope_cm-1_per_GPa": 4.1, "kinetic_energy_and_motion": "Al 69%, Fe 27%"}, {"frequency_cm-1": 333, "symmetry": "B3u", "allowed_in": "infrared", "gruneisen_parameter": 1.53, "slope_cm-1_per_GPa": 4.7, "kinetic_energy_and_motion": "Al 74%, Fe 26%"}, {"frequency_cm-1": 336, "symmetry": "B1u", "allowed_in": "infrared", "gruneisen_parameter": 1.36, "slope_cm-1_per_GPa": 4.2, "kinetic_energy_and_motion": "Al 89%"}, {"frequency_cm-1": 350, "symmetry": "B2u", "allowed_in": "infrared", "gruneisen_parameter": 1.41, "slope_cm-1_per_GPa": 4.5, "kinetic_energy_and_motion": "Al 72%, Fe 28%"}, {"frequency_cm-1": 398, "symmetry": "Ag", "allowed_in": "Raman", "gruneisen_parameter": 1.5, "slope_cm-1_per_GPa": 5.5, "kinetic_energy_and_motion": "Al 99%"}, {"frequency_cm-1": 402, "symmetry": "B1u", "allowed_in": "infrared", "gruneisen_parameter": 1.52, "slope_cm-1_per_GPa": 5.6, "kinetic_energy_and_motion": "Al 99%"}], "bulk_modulus_GPa": 109, "percent_change_of_axes_for_1_percent_of_volume": {"a": 0.21, "b": 0.62, "c": 0.16}}, "structure": {"cell": {"a": 2.958, "b": 3.186, "c": 13.724}, "sites": [["Fe", "2q", 0, 0, 0.2011], ["Fe", "2q", 0, 0, 0.4086], ["Ga", "1a", 0, 0, 0], ["Al", "1h", 0.5, 0.5, 0.5], ["Al", "2t", 0.5, 0.5, 0.1137], ["Al", "2t", 0.5, 0.5, 0.3029]], "relaxed_in": "r²SCAN", "starting_structure": "a calculated one from the Alexandria database"}, "ground_state": {"method": "r²SCAN", "program": "dft", "energy_above_hull_meV_per_atom": 91, "magnetic_order": "antiferromagnetic"}, "notes_on_the_results": {"notes": ["If it's really a metal, free electrons largely hide the infrared lines.", "Its harmonic spectrum, by frozen waves, has a mode of 39i cm⁻¹ at q = (0, 1/2, 0), so the crystal may distort at 0 K, and all of this is for the undistorted structure. r²SCAN can invent an imaginary mode in a magnetic metal: in our test it gave a stable ferromagnet (hcp Co) a large one, in two programs.", "The remaining notes are on the crystal's structure and ground state.", "The crystal's relaxation began in space group P4/mmm with 10 atoms in the primitive cell, and didn't keep that symmetry."]}, "run_times": {"this_property": ["r²SCAN relaxation in a fixed cell, 6 runs (20 atoms, 336 k-points, spin-polarised): from 30 s (2 steps) to 60 s (5 steps) on 16 vCPUs (AMD EPYC), summing to 4.2 min.", "r²SCAN finite-difference Γ-point phonons with their ground state, 3 runs (20 atoms, 336 k-points, spin-polarised): 31 to 50 min each on 16 vCPUs, summing to 2.0 h.", "Together these used 34 vCPU-hours."]}}